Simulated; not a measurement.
{"formula": "Ti2V2C3", "space_group": "C2/m", "property": "vacancy", "of": {"defect": "Ti vacancy", "ends_as": "V on Ti's site beside a vacancy of V", "charge": 0}, "method": {"name": "r²SCAN supercell, relaxed in a fixed cell", "program": "dft", "known_error": "In 25 pure metals the vacancy's energy was 0.3 eV from the measured one on average and up to 1.1 eV off; no alloy or metallic compound was checked, and of magnetic compounds only two oxides, whose O vacancies were 0.3 and 0.9 eV too high."}, "notes": ["It is in a supercell of 70 atoms that repeats every 9.8 Å.", "In the compound the chemical potential of Ti is at most its element's, and wherever it is lower, the vacancy costs less by as much."], "values": {"formation_energy_with_its_atom_put_in_its_element_eV": 5.22, "the_same_with_no_atom_moved_eV": 6.71, "element_as": "ω-Ti (space group P6/mmm, lower in r²SCAN than its usual form)", "change_of_net_moment_muB": 0.0}, "structure": {"cell": {"a": 10.065, "b": 3.021, "c": 5.115, "beta": 104.05}, "sites": [["Ti", "4i", 0.3807, 0, 0.1331], ["V", "4i", 0.1425, 0, 0.3521], ["C", "2a", 0, 0, 0], ["C", "4i", 0.2478, 0, 0.7437]], "relaxed_in": "r²SCAN", "starting_structure": "a calculated one from the Alexandria database"}, "ground_state": {"method": "r²SCAN", "program": "dft", "energy_above_hull_meV_per_atom": 0, "magnetic_order": "none"}, "notes_on_the_results": {"notes": ["Relaxing moves the nearest atoms: 5 C by 0.04 Å inwards on average. One V atom moves into the empty site and leaves its own, so the defect is an antisite beside a vacancy of V. The distances that shorten by 0.4 Å or more, to under 3.6 Å, are 1 C–V from 3.63 to 2.09 Å, 1 C–V from 3.52 to 2.12 Å, 1 V–V from 4.87 to 2.87 Å, 1 C–V from 4.64 to 2.20 Å, 1 Ti–V from 4.18 to 3.03 Å, 1 Ti–V from 5.14 to 3.04 Å and 4 more, which may include new bonds.", "A learned potential (PET-OMat) gave DFT its first guess, and found no other low minimum by pushing the atoms around this vacancy. The potential also relaxed nearby atoms of other elements into the empty site. Only its lowest result was a further starting structure for DFT, with one V moved in from 2.9 Å away. That led to the lowest form. No run began with a new bond between the anions around the site that the V left, which might lower the form with the moved V. A form with the site still empty could persist behind a barrier, which wasn't calculated. Such a search can miss a still lower form. Also relaxed: the same site from its first guess, 1.17 eV higher (its largest move is V's 0.07 Å)."]}, "run_times": {"this_property": ["The learned potential PET-OMat, relaxations of a supercell with a vacancy (69 atoms, 1 defect position): 27 s on 16 vCPUs (AMD EPYC).", "r²SCAN relaxation in a fixed cell (69 atoms, 3×3×3 k-mesh, 4 steps): 5 s on one H100 GPU.", "r²SCAN single point, 2 runs (69 atoms, 3×3×3 k-mesh): 1.8 min and 3.6 min (spin-polarised) on 4 vCPUs (Intel Xeon 6975P-C).", "r²SCAN single point (69 atoms, 3×3×3 k-mesh, spin-polarised): 46 s on 16 vCPUs (AMD EPYC).", "r²SCAN single point (69 atoms, 192 k-points): 8 s on one H100 GPU.", "r²SCAN single point, 2 runs (7 atoms): 5 s (270 k-points) and 19 s (1,920 k-points) on 4 vCPUs.", "r²SCAN single point, 3 runs (69 atoms): from 2.2 min (3×3×3 k-mesh, spin-polarised) to 9.6 min (192 k-points) on 16 vCPUs (Intel Xeon), summing to 16 min.", "r²SCAN relaxation in a fixed cell, 2 runs (3×3×3 k-mesh): 2.3 min (69 atoms, 4 steps) and 5.4 min (70 atoms, 5 steps) on 16 vCPUs (Intel Xeon).", "Together these used 7.0 vCPU-hours and 12 s of an H100.", "Its runs, timed or not, include those on the perfect crystal, but not any shared ones behind its element's energy.", "Besides those, the learned potential PET-OMat, relaxations with an atom of another element moved into the empty site: 12 min on 16 vCPUs (AMD EPYC), for 64 vacancies at once."]}}